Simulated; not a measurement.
{"formula": "MnPd4Sn", "space_group": "C2/m", "property": "relaxed structure and formation energy", "method": {"name": "r²SCAN", "program": "dft", "known_error": "On magnetic metals in our tests, it missed measured formation enthalpies by 0.08 eV per atom and volumes by 2% on average. Its competing phases and elements may have used any of our builds. Put on one zero, their energies agreed within 0.13 meV per atom in nine of ten, but about one magnetic run in fifty ended in another state."}, "notes": ["A learned potential took the relaxation's first steps, and DFT finished it. No distortion of lower symmetry was looked for, except any that an order of spins or orbitals brings, so the crystal may be unstable against one.", "The values with spin–orbit coupling rest on a further run, with no atom moved and the spins started along c. All the others leave it out.", "The hull is built from a list of measured and predicted phases of these elements, in the same method. Most of those were relaxed by a learned potential and then loosely by DFT, which in a few left the potential's cell as it was.", "In our tests the cohesive energies of 22 transition metals missed by 0.4 eV per atom on average, and a compound carries its elements' errors in proportion.", "The states at the Fermi level are averaged over about 0.1 eV.", "A label such as Pd1 counts that element's sites, in the structure's order.", "The formation energy is relative to antiferromagnetic δ-Mn (lower in r²SCAN than its usual form), fcc Pd (ferromagnetic in r²SCAN, unlike the real metal; the moments lower that metal by about 10 meV per Pd atom) and grey Sn.", "Our list of phases has no other structure of this formula, so none was compared.", "r²SCAN puts grey tin, the reference for Sn, about 0.1 eV per atom too far below white tin, the metal (against the real difference in Mehl et al., arXiv:2010.07168). So a metal's formation energy can be about 0.1 eV too high for each Sn atom, as our fit to measured intermetallics also finds, with a wide scatter. That changes its energy above the hull only where elemental Sn is a competing phase.", "r²SCAN can give a metal moments that are too large, or that the real one lacks, and can choose the wrong order."], "values": {"formation_energy_eV_per_atom": -0.458, "energy_above_hull_meV_per_atom": 57, "cohesive_energy_eV_per_atom": 4.27, "band_gap_eV": 0.0, "states_at_fermi_level_per_eV_per_atom": 0.33, "unenhanced_sommerfeld_coefficient_mJ_per_K2_per_mol_of_atoms": 0.77, "density_g_per_cm3": 10.56, "volume_Å3_per_atom": 15.71, "magnetic_order": "antiferromagnetic", "kind_of_order_is_decided_in_this_method": true, "net_moment_μB_per_formula_unit": 0.0, "formation_energy_with_spin_orbit_eV_per_atom": -0.452, "band_gap_with_spin_orbit_eV": 0.0, "states_at_fermi_level_with_spin_orbit_per_eV_per_atom": 0.33, "dimensions_of_bonding": 3, "is_polar": false, "nearest_neighbours_Å": {"Mn–Pd": 2.75, "Pd–Sn": 2.76}, "neighbours": {"Mn": "10 Pd (4 at 2.75, 4 at 2.76 and 2 at 2.86 Å) and 2 Sn at 2.91 Å [cuboctahedron]", "Pd1": "3 Mn (2 at 2.76 and 1 at 2.86 Å), 7 Pd at 2.78 to 2.95 Å and 2 Sn at 2.80 Å [cuboctahedron]", "Pd2": "2 Mn at 2.75 Å, 3 Sn (2 at 2.76 and 1 at 2.90 Å) and 7 Pd at 2.78 to 2.95 Å [cuboctahedron]", "Sn": "10 Pd (4 at 2.76, 4 at 2.80 and 2 at 2.90 Å) and 2 Mn at 2.91 Å [cuboctahedron]"}, "shortest_distances_of_other_pairs_Å": {"Mn–Mn": 3.79, "Sn–Sn": 3.79}, "lowest_mixture_of_other_formulas": [{"formula": "Pd3Sn", "space_group": "Pm-3m", "share_of_atoms": 0.667, "formation_energy_eV_per_atom": -0.5, "structure_is_from": "the Materials Project"}, {"formula": "MnPd", "space_group": "P4/mmm", "share_of_atoms": 0.333, "formation_energy_eV_per_atom": -0.544, "structure_is_from": "the Materials Project"}], "energy_above_that_mixture_meV_per_atom": 57}, "structure": {"cell": {"a": 8.998, "b": 3.794, "c": 5.812, "beta": 108.23}, "sites": [["Mn", "2a", 0, 0, 0], ["Pd", "4i", 0.3346, 0, 0.1631], ["Pd", "4i", 0.3398, 0, 0.6739], ["Sn", "2c", 0, 0, 0.5]], "relaxed_in": "r²SCAN", "before_relaxation": {"source": "a calculated one from the Alexandria database", "space_group": "C2/m", "cell": {"a": 9.144, "b": 3.803, "c": 5.842, "beta": 108.86}, "sites": [["Mn", "2a", 0, 0, 0], ["Pd", "4i", 0.3347, 0, 0.1633], ["Pd", "4i", 0.3403, 0, 0.6757], ["Sn", "2c", 0, 0, 0.5]]}}, "run_times": {"relaxation_and_ground_state": ["The learned potential PET-OMat, first guess at the structure, which DFT may not use (6 atoms): 9 s on 4 vCPUs (AMD EPYC).", "r²SCAN single point, 2 runs (6 atoms, spin-polarised): 18 s (100 k-points) and 44 s (525 k-points, light settings) on 4 vCPUs (Intel Xeon).", "r²SCAN single point, 10 runs (spin-polarised): from 19 s (6 atoms, 576 k-points, light settings) to 2.8 min (24 atoms, 180 k-points, light settings) on 16 vCPUs (Intel Xeon), summing to 6.6 min.", "r²SCAN relaxation, 2 runs (spin-polarised, 6 steps): 15 s (6 atoms, 450 k-points) and 27 s (12 atoms, 210 k-points) on 16 vCPUs (Intel Xeon).", "r²SCAN single point with band energies (12 atoms, 486 k-points, bands at 324 k-points, spin-polarised): 71 s on 16 vCPUs (Intel Xeon).", "r²SCAN single point with density of states (12 atoms, 96 k-points, 768-point k-mesh for the density of states, spin-polarised): 32 s on 16 vCPUs (Intel Xeon).", "r²SCAN+SOC single point with density of states (12 atoms, 96 k-points, 768-point k-mesh for the density of states): 2.1 min on 16 vCPUs (Intel Xeon).", "Together these used 3.0 vCPU-hours."]}}